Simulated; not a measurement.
{"series": "Core levels after a step on AlN(10-10), with one NH₂ on each top Al and one H on each top N: first AlEt₃ monomer binds at N–H and loses Et as C₂H₆; and in this step HY replaces the grafted group's Et with Y, releasing C₂H₆", "what_changes": "the molecule HY", "about": "These values are gathered from the members' own records, and the series may have further members that aren't given here. A pair of members is compared in the methods that have both. The methods disagree on it if two put it in opposite orders, each by more than any stated margin, and it's otherwise too close to tell if one is within that margin. Signs are counted likewise. A percentage is null where the mean size is within the margin. Agreement between methods doesn't show that they're right.", "quantities": [{"quantity": "Al 2p3/2 binding energy from the clean face's vacuum level, in eV", "methods_and_checks": ["Plane-wave PAW DFT in VASP 6.6.1, as the difference of total energies with and without a core hole, corrected on a surface for the hole's periodic images. Each functional takes the same structure, which r²SCAN+rVV10 in our DFT code relaxed, mostly from a learned potential's proposal. Each element's binding energies are tied to one measured line, so the functionals' agreement on their size shows little, and it's their changes between members that test them. The runs have a frozen core, and on our test molecules r²SCAN's 2p shifts of Al, Si, P and S were on average 6 to 7% larger than all-electron PySCF's, by up to 0.6 eV, and some metals' were off by as large a share or more. A small shift whose initial- and final-state parts nearly cancel can be off by a larger one. A member with unlike atoms of an element gives the sort that its note names. Unless the quantity names an element, that atom can be of another element from one member to the next, as the one that binds comes first. Outside metals each face has its own zero, its vacuum level, so a change of binding energy between faces includes that of their potentials, and spectra wouldn't show it as it stands. Members can differ in their site and coverage, and their own records have the known errors."], "members": [{"member": "NH₃", "note": "2p3/2 of Al in C2H7AlN, bonded to N and C, and to 2 N of the surface; its sort is unchecked against measurements", "r²SCAN": 77.24, "HSE06": 77.18, "PBEsol": 77.06}, {"member": "N₂H₄", "note": "2p3/2 of Al in C2H8AlN2, bonded to N and C, and to 2 N of the surface; its sort is unchecked against measurements", "r²SCAN": 77.21, "HSE06": 77.15, "PBEsol": 77.03}], "agreement": {"margin": 0.1, "all methods": {"on_each_member's_sign": {"agree": 2, "disagree": 0}, "on_each_pair's_order": {"agree": 0, "disagree": 0, "too_close_to_tell": 1}}, "HSE06 against r²SCAN": {"on_each_member's_sign": {"agree": 2, "disagree": 0}, "on_each_pair's_order": {"agree": 0, "disagree": 0, "too_close_to_tell": 1}, "mean_difference": -0.06, "mean_absolute_difference_as_percent_of_the_mean_size": 0.1, "mean_absolute_difference_in_changes_between_members_as_percent_of_their_mean_size": null}, "PBEsol against r²SCAN": {"on_each_member's_sign": {"agree": 2, "disagree": 0}, "on_each_pair's_order": {"agree": 0, "disagree": 0, "too_close_to_tell": 1}, "mean_difference": -0.18, "mean_absolute_difference_as_percent_of_the_mean_size": 0.2, "mean_absolute_difference_in_changes_between_members_as_percent_of_their_mean_size": null}}}, {"quantity": "N 1s binding energy from the clean face's vacuum level, in eV", "methods_and_checks": ["Plane-wave PAW DFT in VASP 6.6.1, as the difference of total energies with and without a core hole, corrected on a surface for the hole's periodic images. Each functional takes the same structure, which r²SCAN+rVV10 in our DFT code relaxed, mostly from a learned potential's proposal. Each element's binding energies are tied to one measured line, so the functionals' agreement on their size shows little, and it's their changes between members that test them. The runs have a frozen core, and on our test molecules r²SCAN's 2p shifts of Al, Si, P and S were on average 6 to 7% larger than all-electron PySCF's, by up to 0.6 eV, and some metals' were off by as large a share or more. A small shift whose initial- and final-state parts nearly cancel can be off by a larger one. A member with unlike atoms of an element gives the sort that its note names. Unless the quantity names an element, that atom can be of another element from one member to the next, as the one that binds comes first. Outside metals each face has its own zero, its vacuum level, so a change of binding energy between faces includes that of their potentials, and spectra wouldn't show it as it stands. Members can differ in their site and coverage, and their own records have the known errors."], "members": [{"member": "NH₃", "note": "1s of N in C2H7AlN, bonded to 2 H and Al; its sort is unchecked against measurements", "r²SCAN": 401.69, "HSE06": 401.68, "PBEsol": 401.7}, {"member": "N₂H₄", "note": "1s of N in C2H8AlN2, bonded to H, N and Al; its sort is unchecked against measurements", "r²SCAN": 402.24, "HSE06": 402.26, "PBEsol": 402.31}], "agreement": {"margin": 0.1, "all methods": {"on_each_member's_sign": {"agree": 2, "disagree": 0}, "on_each_pair's_order": {"agree": 1, "disagree": 0}}, "HSE06 against r²SCAN": {"on_each_member's_sign": {"agree": 2, "disagree": 0}, "on_each_pair's_order": {"agree": 1, "disagree": 0}, "mean_difference": 0.005, "mean_absolute_difference_as_percent_of_the_mean_size": 0.0, "mean_absolute_difference_in_changes_between_members_as_percent_of_their_mean_size": 5.5}, "PBEsol against r²SCAN": {"on_each_member's_sign": {"agree": 2, "disagree": 0}, "on_each_pair's_order": {"agree": 1, "disagree": 0}, "mean_difference": 0.04, "mean_absolute_difference_as_percent_of_the_mean_size": 0.0, "mean_absolute_difference_in_changes_between_members_as_percent_of_their_mean_size": 10.9}}}, {"quantity": "C 1s binding energy from the clean face's vacuum level, in eV", "methods_and_checks": ["Plane-wave PAW DFT in VASP 6.6.1, as the difference of total energies with and without a core hole, corrected on a surface for the hole's periodic images. Each functional takes the same structure, which r²SCAN+rVV10 in our DFT code relaxed, mostly from a learned potential's proposal. Each element's binding energies are tied to one measured line, so the functionals' agreement on their size shows little, and it's their changes between members that test them. The runs have a frozen core, and on our test molecules r²SCAN's 2p shifts of Al, Si, P and S were on average 6 to 7% larger than all-electron PySCF's, by up to 0.6 eV, and some metals' were off by as large a share or more. A small shift whose initial- and final-state parts nearly cancel can be off by a larger one. A member with unlike atoms of an element gives the sort that its note names. Unless the quantity names an element, that atom can be of another element from one member to the next, as the one that binds comes first. Outside metals each face has its own zero, its vacuum level, so a change of binding energy between faces includes that of their potentials, and spectra wouldn't show it as it stands. Members can differ in their site and coverage, and their own records have the known errors."], "members": [{"member": "NH₃", "note": "1s of C in C2H7AlN, bonded to 2 H, C and Al; its sort is unchecked against measurements", "r²SCAN": 287.85, "HSE06": 287.9, "PBEsol": 287.92}, {"member": "N₂H₄", "note": "1s of C in C2H8AlN2, bonded to 2 H, C and Al; its sort is unchecked against measurements", "r²SCAN": 287.82, "HSE06": 287.87, "PBEsol": 287.89}], "agreement": {"margin": 0.1, "all methods": {"on_each_member's_sign": {"agree": 2, "disagree": 0}, "on_each_pair's_order": {"agree": 0, "disagree": 0, "too_close_to_tell": 1}}, "HSE06 against r²SCAN": {"on_each_member's_sign": {"agree": 2, "disagree": 0}, "on_each_pair's_order": {"agree": 0, "disagree": 0, "too_close_to_tell": 1}, "mean_difference": 0.05, "mean_absolute_difference_as_percent_of_the_mean_size": 0.0, "mean_absolute_difference_in_changes_between_members_as_percent_of_their_mean_size": null}, "PBEsol against r²SCAN": {"on_each_member's_sign": {"agree": 2, "disagree": 0}, "on_each_pair's_order": {"agree": 0, "disagree": 0, "too_close_to_tell": 1}, "mean_difference": 0.07, "mean_absolute_difference_as_percent_of_the_mean_size": 0.0, "mean_absolute_difference_in_changes_between_members_as_percent_of_their_mean_size": null}}}, {"quantity": "shift from the substrate's own line, of a surface atom that the species has changed, in eV", "methods_and_checks": ["Plane-wave PAW DFT in VASP 6.6.1, as the difference of total energies with and without a core hole, corrected on a surface for the hole's periodic images. Each functional takes the same structure, which r²SCAN+rVV10 in our DFT code relaxed, mostly from a learned potential's proposal. Each element's binding energies are tied to one measured line, so the functionals' agreement on their size shows little, and it's their changes between members that test them. The runs have a frozen core, and on our test molecules r²SCAN's 2p shifts of Al, Si, P and S were on average 6 to 7% larger than all-electron PySCF's, by up to 0.6 eV, and some metals' were off by as large a share or more. A small shift whose initial- and final-state parts nearly cancel can be off by a larger one. A member with unlike atoms of an element gives the sort that its note names. Unless the quantity names an element, that atom can be of another element from one member to the next, as the one that binds comes first. Outside metals each face has its own zero, its vacuum level, so a change of binding energy between faces includes that of their potentials, and spectra wouldn't show it as it stands. Members can differ in their site and coverage, and their own records have the known errors."], "members": [{"member": "NH₃", "note": "1s of surface N bonded to 3 Al, and to Al of the species; its sort is unchecked against measurements", "r²SCAN": 0.06, "HSE06": 0.06, "PBEsol": 0.06}, {"member": "N₂H₄", "note": "1s of surface N bonded to 3 Al, and to Al of the species; its sort is unchecked against measurements", "r²SCAN": 0.05, "HSE06": 0.04, "PBEsol": 0.05}], "agreement": {"margin": 0.1, "all methods": {"on_each_member's_sign": {"agree": 0, "disagree": 0, "too_close_to_tell": 2}, "on_each_pair's_order": {"agree": 0, "disagree": 0, "too_close_to_tell": 1}}, "HSE06 against r²SCAN": {"on_each_member's_sign": {"agree": 0, "disagree": 0, "too_close_to_tell": 2}, "on_each_pair's_order": {"agree": 0, "disagree": 0, "too_close_to_tell": 1}, "mean_difference": -0.005, "mean_absolute_difference_as_percent_of_the_mean_size": null, "mean_absolute_difference_in_changes_between_members_as_percent_of_their_mean_size": null}, "PBEsol against r²SCAN": {"on_each_member's_sign": {"agree": 0, "disagree": 0, "too_close_to_tell": 2}, "on_each_pair's_order": {"agree": 0, "disagree": 0, "too_close_to_tell": 1}, "mean_difference": 0.0, "mean_absolute_difference_as_percent_of_the_mean_size": null, "mean_absolute_difference_in_changes_between_members_as_percent_of_their_mean_size": null}}}]}